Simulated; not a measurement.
{"property": "core-level binding energies and their shifts (XPS)", "surface": "bare Pt(111)", "species": "What this step leaves on the surface.", "step": "Dissociative adsorption, on bare Pt(111): Ru(dmbd)(CO)₃ dissociates at a C–H bond of one of the diene's methyls", "equation": "Ru(dmbd)(CO)₃ → C₉H₉O₃Ru* + H*", "notation": "A star marks what is bound to the surface. dmbd is 2,3-dimethylbutadiene and CO is carbonyl.", "molecules": ["Ru(dmbd)(CO)₃, tricarbonyl(2,3-dimethylbutadiene)ruthenium"], "structure_from": "r²SCAN+rVV10 in our DFT code relaxed it, after a search with a learned potential. Nothing here shows that the step occurs, and the product may have lower forms.", "series": ["Core levels after a step on several surfaces: Ru(dmbd)(CO)₃ dissociates at a C–H bond of one of the diene's methyls, changing the surface"], "slab": "The slab was cut from the bulk crystal, with 4 atomic layers. The lowest 2 are held at the bulk's places. Here its cell has 64 Pt, Ru, 9 C, 10 H and 3 O in all, on 1.07 nm², which makes 0.94 of the added species per nm².", "definition": "A binding energy is the energy that takes one electron out of that atom's core shell, with the other electrons relaxed and the nuclei held, as in the main line of an X-ray photoelectron spectrum (XPS). It counts from the Fermi level. For a shift from a gas, the clean face's work function is added. A shift is this line less the other, so that a positive one is a higher binding energy. Its initial-state part is the change in the depth of the shell's Kohn–Sham level without a hole, and its final-state part is the rest, which is negative where the hole is better screened. Satellites, multiplets and vibrations are left out.", "method": "Plane-wave PAW DFT in VASP 6.6.1, in r²SCAN, RPBE and PBEsol, all on that one structure, with a cutoff of 450 eV, real-space projectors, Gaussian smearing of 0.15 eV, a Γ-centred 3×3 mesh, and the Coulomb kernel cut off across the vacuum. The PAW files are Pt, Ru, C, H and O. Each energy is the difference of two self-consistent total energies, with and without the hole (ΔSCF). The hole is spherical and has no spin, and the rest of the core is frozen. The runs have no spin. The electron goes to the Fermi level. Our own classical correction, for a charge and its mirror image with the calculated dipole, takes out the repulsion of the hole's periodic images. Charges are Bader's, from critic2, and count the hole's own. They're only a rough guide to a shift, since a hole makes its atom's basin swell, and the border between two atoms of one element moves easily. So a species' gain of Bader electrons overstates what the hole draws from the slab, most of all where its atom is bonded to the surface. A bond here is a distance within about 0.4 Å of the sum of two covalent radii.", "scale": "The calculation gives only differences, so each functional is made to match one measured line of each element, which no shift depends on: Ru 3d5/2 at 280 eV from the Fermi level in ruthenium (as given by the X-Ray Data Booklet); C 1s at 290.84 eV in CH4 gas (as given by Wang and Chong, 2025); O 1s at 539.9 eV in H2O gas (as given by Ozaki et al., 2016); Pt 4f7/2 at 71.07 eV from the Fermi level in platinum (as given by NIST Technical Note 1289).", "known_errors": "Our lab check was on faces of metals, clean and with atoms or small molecules. r²SCAN missed 19 measured shifts of the substrate's own top atoms by 0.07 eV on average, or 20% of their mean size (RPBE by 0.06 eV and PBEsol by 0.06 eV), and by 0.1 at most, and had the right sign in 15 of the 15 of 0.2 eV or more. It missed 34 binding energies by 0.20 eV on average, or 0.05% (RPBE by 0.26 eV and PBEsol by 0.27 eV), and by 0.7 at most. In a change of those from one species or surface to another it missed by 0.29 eV, or 23% of the changes' mean size. That met our own marks. It had no case like this one, with such a species on this sort of substrate, so these values' errors may be larger. A transition metal's own line in a compound is less sure: r²SCAN missed 6 measured shifts of Ti, Cr, Fe and Co between gases by 0.45 eV on average, or 18% (HSE06 by 0.30 eV). The scale of Ru is set in a metallic crystal, and carries over to other materials less well. On such scales r²SCAN's binding energies of gases were off from measurements by -0.1 to +0.1 eV for Sn, -1.2 to -0.3 eV for Ti, -1.1 to -0.3 eV for Cr, +0.3 to +0.4 eV for Fe and +0.2 to +0.9 eV for Co (at most 0.3%), and no other element was tested. A distance between such a line and another element's has that error too, and shifts between like compounds should be surer. On the molecules by which we chose the PAW files, r²SCAN's shifts differed on average from those of all-electron PySCF, whose whole core relaxes, by 0.34 eV for Ru (5%; 3 molecules; 0.07 eV in the final-state part alone), 0.05 eV for C (1%; 10 molecules; 0.03 eV in the final-state part alone), 0.03 eV for O (2%; 8 molecules; 0.05 eV in the final-state part alone) and 0.03 eV for Pt (2%; 3 molecules; 0.05 eV in the final-state part alone). In tests on Al, Cu or Ru, a line moved by 0.02 eV on average and 0.07 at most with the holes twice as far apart, at the same coverage (6 holes, in PBEsol); by 0.01 eV on average and 0.02 at most with a finer k-mesh (6 holes, in PBEsol); by 0.04 eV on average and 0.14 at most with a cutoff of 600 eV and exact projectors (6 holes, in r²SCAN). At the top of a tall species the holes' distance moved one by 0.11 eV. No thicker slab of a metal was tested. No shift of a surface species from a free molecule was checked against measurements, and such a one also has the error of the face's vacuum level. The lines are for this coverage, and include the field of the species in the other cells. In three PBEsol tests outside metals, a quarter of the coverage moved a line by 0.14 to 0.37 eV, or 14 to 27% of the species' change to the vacuum level. A line also depends on its structure: bonds 0.02 Å shorter moved one molecule's Hf 4f by 0.22 eV.", "doubts_on_the_structure": ["The program warned of the electronic state or energy of the path's end (unconfirmed nonmagnetic state)."], "substrate": {"about": "Its own lines are of a hole in a supercell of 64 atoms of the bulk crystal, at the slab's calculated lattice. The scales' crystals have lattices of their own, so even a pure metal's line can differ a little from the one that sets its scale.", "binding_energy_eV": {"Pt 4f7/2": {"r²SCAN": 71.06, "RPBE": 71.06, "PBEsol": 71.06}}, "clean_face's_work_function_eV": {"r²SCAN": 5.79, "RPBE": 5.53, "PBEsol": 5.84}, "work_function_with_the_species_in_r²SCAN_eV": 4.7}, "lines": [{"line": "Ru 3d5/2", "atom": "Ru1", "which_is": "Ru in C9H9O3Ru, bonded to 7 C, and to Pt of the surface", "atoms_like_it_with_itself": 1, "bond_lengths_ang": {"C": "1.87 to 2.45", "surface Pt": [2.84]}, "height_over_the_clean_face's_outermost_heavy_atom_ang": 2.5, "binding_energy_eV": {"r²SCAN": 280.53, "RPBE": 280.5, "PBEsol": 280.43}, "shifts": [{"from": "free Ru(dmbd)(CO)3's Ru bonded to 7 C", "eV": {"r²SCAN": -1.09, "RPBE": -1.17, "PBEsol": -0.95}, "initial-state_part_in_r²SCAN_eV": 1.31, "final-state_part_in_r²SCAN_eV": -2.4}], "in_r²SCAN": {"bader_charge_without_and_with_the_hole_e": [0.7, 0.34], "species'_gain_of_bader_electrons_with_the_hole": 0.95, "correction_for_the_hole's_images_already_included_eV": -0.01}}, {"line": "C 1s", "atom": "C2", "which_is": "C in C9H9O3Ru, bonded to O and Ru, and to Pt of the surface", "atoms_like_it_with_itself": 2, "bond_lengths_ang": {"O": [1.17], "Ru": [2.13], "surface Pt": [1.97]}, "height_over_the_clean_face's_outermost_heavy_atom_ang": 2.1, "binding_energy_eV": {"r²SCAN": 285.77, "RPBE": 285.68, "PBEsol": 285.89}, "shifts": [{"from": "free Ru(dmbd)(CO)3's C bonded to O and Ru", "eV": {"r²SCAN": -1.46, "RPBE": -1.48, "PBEsol": -1.28}, "initial-state_part_in_r²SCAN_eV": 1.25, "final-state_part_in_r²SCAN_eV": -2.71}], "in_r²SCAN": {"bader_charge_without_and_with_the_hole_e": [0.9, 0.2], "species'_gain_of_bader_electrons_with_the_hole": 1.03, "range_of_the_like_atoms'_initial-state_shifts_from_this_one_eV": [0.0, 0.18], "correction_for_the_hole's_images_already_included_eV": 0.0}}, {"line": "O 1s", "atom": "O3", "which_is": "O in C9H9O3Ru, bonded to C", "atoms_like_it_with_itself": 2, "bond_lengths_ang": {"C": [1.17]}, "height_over_the_clean_face's_outermost_heavy_atom_ang": 2.7, "binding_energy_eV": {"r²SCAN": 531.14, "RPBE": 531.12, "PBEsol": 531.21}, "shifts": [{"from": "free Ru(dmbd)(CO)3's O bonded to C", "eV": {"r²SCAN": -2.24, "RPBE": -2.33, "PBEsol": -2.13}, "initial-state_part_in_r²SCAN_eV": 0.29, "final-state_part_in_r²SCAN_eV": -2.53}], "in_r²SCAN": {"bader_charge_without_and_with_the_hole_e": [-1.14, -0.74], "species'_gain_of_bader_electrons_with_the_hole": 0.84, "range_of_the_like_atoms'_initial-state_shifts_from_this_one_eV": [0.0, 0.1], "correction_for_the_hole's_images_already_included_eV": -0.01}}, {"line": "O 1s", "atom": "O4", "which_is": "O in C9H9O3Ru, bonded to C", "atoms_like_it_with_itself": 1, "bond_lengths_ang": {"C": [1.15]}, "height_over_the_clean_face's_outermost_heavy_atom_ang": 4.5, "doubt": "The hole draws much of an electron from the slab, although it lies over 4 Å above the surface. That state may be weak in a spectrum, whose main line would then lie higher.", "binding_energy_eV": {"r²SCAN": 532.75, "RPBE": 532.69, "PBEsol": 532.75}, "shifts": [{"from": "free Ru(dmbd)(CO)3's O bonded to C", "eV": {"r²SCAN": -0.62, "RPBE": -0.76, "PBEsol": -0.6}, "initial-state_part_in_r²SCAN_eV": 1.33, "final-state_part_in_r²SCAN_eV": -1.95}], "in_r²SCAN": {"bader_charge_without_and_with_the_hole_e": [-1.14, -0.71], "species'_gain_of_bader_electrons_with_the_hole": 0.84, "correction_for_the_hole's_images_already_included_eV": -0.04}}, {"line": "C 1s", "atom": "C5", "which_is": "C in C9H9O3Ru, bonded to 2 H and C, and to Pt of the surface", "atoms_like_it_with_itself": 1, "bond_lengths_ang": {"H": [1.09, 1.09], "C": [1.48], "surface Pt": [2.09]}, "height_over_the_clean_face's_outermost_heavy_atom_ang": 2.3, "binding_energy_eV": {"r²SCAN": 283.61, "RPBE": 283.65, "PBEsol": 283.7}, "shifts": [{"from": "free Ru(dmbd)(CO)3's C bonded to 3 H and C", "eV": {"r²SCAN": -1.52, "RPBE": -1.64, "PBEsol": -1.38}, "initial-state_part_in_r²SCAN_eV": 1.62, "final-state_part_in_r²SCAN_eV": -3.14}], "in_r²SCAN": {"bader_charge_without_and_with_the_hole_e": [-0.06, -1.05], "species'_gain_of_bader_electrons_with_the_hole": 0.87, "correction_for_the_hole's_images_already_included_eV": -0.01}}, {"line": "C 1s", "atom": "C6", "which_is": "C in C9H9O3Ru, bonded to 3 C and Ru", "atoms_like_it_with_itself": 2, "bond_lengths_ang": {"C": [1.43, 1.43, 1.49], "Ru": [2.34]}, "height_over_the_clean_face's_outermost_heavy_atom_ang": 3.4, "binding_energy_eV": {"r²SCAN": 284.32, "RPBE": 284.31, "PBEsol": 284.45}, "shifts": [{"from": "free Ru(dmbd)(CO)3's C bonded to 3 C and Ru", "eV": {"r²SCAN": -0.92, "RPBE": -1.05, "PBEsol": -0.85}, "initial-state_part_in_r²SCAN_eV": 1.55, "final-state_part_in_r²SCAN_eV": -2.47}], "in_r²SCAN": {"bader_charge_without_and_with_the_hole_e": [-0.11, -1.21], "species'_gain_of_bader_electrons_with_the_hole": 0.84, "correction_for_the_hole's_images_already_included_eV": -0.01}}, {"line": "C 1s", "atom": "C7", "which_is": "C in C9H9O3Ru, bonded to 2 H, C and Ru", "atoms_like_it_with_itself": 1, "bond_lengths_ang": {"H": [1.09, 1.09], "C": [1.44], "Ru": [2.2]}, "height_over_the_clean_face's_outermost_heavy_atom_ang": 3.3, "binding_energy_eV": {"r²SCAN": 283.31, "RPBE": 283.38, "PBEsol": 283.44}, "shifts": [{"from": "free Ru(dmbd)(CO)3's C bonded to 2 H, C and Ru", "eV": {"r²SCAN": -0.73, "RPBE": -0.85, "PBEsol": -0.68}, "initial-state_part_in_r²SCAN_eV": 1.49, "final-state_part_in_r²SCAN_eV": -2.22}], "in_r²SCAN": {"bader_charge_without_and_with_the_hole_e": [-0.14, -1.17], "species'_gain_of_bader_electrons_with_the_hole": 0.8, "correction_for_the_hole's_images_already_included_eV": -0.02}}, {"line": "C 1s", "atom": "C8", "which_is": "C in C9H9O3Ru, bonded to 2 H, C and Ru", "atoms_like_it_with_itself": 1, "bond_lengths_ang": {"H": [1.08, 1.09], "C": [1.43], "Ru": [2.18]}, "height_over_the_clean_face's_outermost_heavy_atom_ang": 4.3, "doubt": "The hole draws much of an electron from the slab, although it lies over 4 Å above the surface. That state may be weak in a spectrum, whose main line would then lie higher.", "binding_energy_eV": {"r²SCAN": 283.91, "RPBE": 283.97, "PBEsol": 284.03}, "shifts": [{"from": "free Ru(dmbd)(CO)3's C bonded to 2 H, C and Ru", "eV": {"r²SCAN": -0.13, "RPBE": -0.26, "PBEsol": -0.09}, "initial-state_part_in_r²SCAN_eV": 1.93, "final-state_part_in_r²SCAN_eV": -2.06}], "in_r²SCAN": {"bader_charge_without_and_with_the_hole_e": [-0.11, -1.17], "species'_gain_of_bader_electrons_with_the_hole": 0.84, "correction_for_the_hole's_images_already_included_eV": -0.04}}, {"line": "C 1s", "atom": "C9", "which_is": "C in C9H9O3Ru, bonded to O and Ru", "atoms_like_it_with_itself": 1, "bond_lengths_ang": {"O": [1.15], "Ru": [1.87]}, "height_over_the_clean_face's_outermost_heavy_atom_ang": 3.7, "binding_energy_eV": {"r²SCAN": 286.38, "RPBE": 286.19, "PBEsol": 286.38}, "shifts": [{"from": "free Ru(dmbd)(CO)3's C bonded to O and Ru", "eV": {"r²SCAN": -0.84, "RPBE": -0.97, "PBEsol": -0.79}, "initial-state_part_in_r²SCAN_eV": 1.47, "final-state_part_in_r²SCAN_eV": -2.31}], "in_r²SCAN": {"bader_charge_without_and_with_the_hole_e": [1.04, 0.4], "species'_gain_of_bader_electrons_with_the_hole": 0.9, "correction_for_the_hole's_images_already_included_eV": -0.01}}, {"line": "C 1s", "atom": "C10", "which_is": "C in C9H9O3Ru, bonded to 3 H and C", "atoms_like_it_with_itself": 1, "bond_lengths_ang": {"H": [1.09, 1.1, 1.1], "C": [1.49]}, "height_over_the_clean_face's_outermost_heavy_atom_ang": 3.1, "binding_energy_eV": {"r²SCAN": 284.02, "RPBE": 284.05, "PBEsol": 283.99}, "shifts": [{"from": "free Ru(dmbd)(CO)3's C bonded to 3 H and C", "eV": {"r²SCAN": -1.11, "RPBE": -1.24, "PBEsol": -1.08}, "initial-state_part_in_r²SCAN_eV": 1.11, "final-state_part_in_r²SCAN_eV": -2.22}], "in_r²SCAN": {"bader_charge_without_and_with_the_hole_e": [0.0, -1.13], "species'_gain_of_bader_electrons_with_the_hole": 0.62, "correction_for_the_hole's_images_already_included_eV": -0.03}}, {"line": "Pt 4f7/2", "atom": "Pt11", "which_is": "surface Pt bonded to 9 Pt, and to C of the species", "atoms_like_it_with_itself": 3, "bond_lengths_ang": {"Pt": "2.75 to 2.95", "species C": [1.97]}, "height_over_the_clean_face's_outermost_heavy_atom_ang": 0.2, "binding_energy_eV": {"r²SCAN": 71.61, "RPBE": 71.56, "PBEsol": 71.53}, "shifts": [{"from": "the substrate's own line", "eV": {"r²SCAN": 0.55, "RPBE": 0.49, "PBEsol": 0.47}, "initial-state_part_in_r²SCAN_eV": 0.16, "final-state_part_in_r²SCAN_eV": 0.39}], "in_r²SCAN": {"bader_charge_without_and_with_the_hole_e": [0.03, 0.08], "range_of_the_like_atoms'_initial-state_shifts_from_this_one_eV": [-0.11, 0.16], "correction_for_the_hole's_images_already_included_eV": 0.0}}, {"line": "Pt 4f7/2", "atom": "Pt12", "which_is": "surface Pt bonded to H and 9 Pt", "atoms_like_it_with_itself": 3, "bond_lengths_ang": {"H": [1.83], "Pt": "2.72 to 2.85"}, "height_over_the_clean_face's_outermost_heavy_atom_ang": 0.0, "binding_energy_eV": {"r²SCAN": 70.9, "RPBE": 70.87, "PBEsol": 70.86}, "shifts": [{"from": "the substrate's own line", "eV": {"r²SCAN": -0.16, "RPBE": -0.19, "PBEsol": -0.2}, "initial-state_part_in_r²SCAN_eV": -0.39, "final-state_part_in_r²SCAN_eV": 0.23}], "in_r²SCAN": {"bader_charge_without_and_with_the_hole_e": [-0.04, 0.03], "range_of_the_like_atoms'_initial-state_shifts_from_this_one_eV": [-0.03, 0.02], "correction_for_the_hole's_images_already_included_eV": 0.0}}, {"line": "Pt 4f7/2", "atom": "Pt13", "which_is": "surface Pt bonded to 9 Pt, and to Ru of the species", "atoms_like_it_with_itself": 1, "bond_lengths_ang": {"Pt": "2.69 to 2.88", "species Ru": [2.84]}, "height_over_the_clean_face's_outermost_heavy_atom_ang": 0.0, "binding_energy_eV": {"r²SCAN": 70.91, "RPBE": 70.88, "PBEsol": 70.88}, "shifts": [{"from": "the substrate's own line", "eV": {"r²SCAN": -0.15, "RPBE": -0.18, "PBEsol": -0.18}, "initial-state_part_in_r²SCAN_eV": -0.32, "final-state_part_in_r²SCAN_eV": 0.17}], "in_r²SCAN": {"bader_charge_without_and_with_the_hole_e": [-0.13, -0.06], "correction_for_the_hole's_images_already_included_eV": 0.0}}], "agreement_of_the_functionals": {"shifts_whose_sign_they_agree_on": 12, "shifts_whose_sign_they_disagree_on": 0, "other_shifts_within_0.1_eV_of_zero_in_one_or_more": 1, "their_mean_span": "0.16 eV, or 18% of the shifts' mean size"}, "clean_face's_top_atoms'_binding_energies_in_r²SCAN_eV": ["Pt bonded to 9 Pt, 0.0 Å deep: 70.72", "Pt bonded to 12 Pt, 2.3 Å deep: 71.01"], "structure": {"about": "In Å, with z along the outward normal. The atoms with lines are numbered, and the rest of the species and the slab's nearest atoms follow.", "cell_ang": [[11.102, 0.0, 0.0], [-5.551, 9.615, 0.0], [0.0, 0.0, 22.0]], "atoms": ["Ru1 0.00 0.00 0.00", "C2 -0.41 -2.05 -0.40", "O3 2.61 1.54 0.20", "O4 1.89 -1.22 2.00", "C5 -2.58 2.71 -0.21", "C6 -2.13 0.43 0.88", "C7 -0.33 2.02 0.82", "C8 -1.25 -0.27 1.77", "C9 1.20 -0.75 1.22", "C10 -3.47 -0.15 0.59", "Pt11 0.12 -1.89 -2.29", "Pt12 -3.97 -4.21 -2.48", "Pt13 -1.27 0.59 -2.47", "C -1.69 1.72 0.44", "H 0.12 2.88 0.32", "H -0.06 1.94 1.86", "H -3.62 2.52 0.04", "H -2.28 3.72 0.09", "H -3.96 0.31 -0.28", "H -4.12 0.00 1.46", "H -3.41 -1.23 0.40", "H -1.52 -1.29 2.01", "H -0.78 0.27 2.58", "C 1.81 0.99 -0.45", "O -0.78 -2.94 0.26", "H -5.38 -5.00 -1.63", "Pt 1.60 0.60 -2.35", "Pt -2.62 2.91 -2.29", "Pt -4.03 0.55 -2.55", "Pt -2.65 -1.84 -2.55", "Pt -1.22 -4.28 -2.54", "Pt -2.60 1.38 -4.77", "Pt -5.40 -1.83 -2.53", "Pt 0.16 2.97 -2.52", "Pt -2.63 -3.44 -4.80", "Pt -2.56 -6.62 -2.56", "Pt 0.16 1.37 -4.75", "Pt 1.56 -4.28 -2.51", "Pt -1.22 -1.03 -4.77", "Pt -5.41 -3.45 -4.79", "Pt -4.02 -5.84 -4.80", "Pt 2.94 -1.86 -2.52", "Pt -6.82 -4.22 -2.47", "Pt 0.17 -3.39 -4.76", "Pt 1.51 -1.02 -4.71", "Pt 0.17 -6.65 -2.51", "Pt -6.74 0.56 -2.54"]}, "run_times": ["the ground state of a slab in VASP, in PBEsol and then RPBE and then r²SCAN (87 atoms): 3,278 s on 16 vCPUs (AMD EPYC).", "a core hole of a slab in VASP, in PBEsol and then RPBE and then r²SCAN, 13 runs (87 atoms): 1,601 to 3,583 s each on 16 vCPUs (AMD EPYC, Intel Xeon)."]}